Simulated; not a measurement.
{"formula": "CaGa2O4", "space_group": "Pna2_1", "property": "relaxed structure and ground state", "method": {"name": "r²SCANh", "program": "dft", "in_general": "The crystal is relaxed with density functional theory in a plane-wave PAW code, using r²SCANh, a hybrid of r²SCAN with a tenth of exact exchange, with spin. DFT starts from a learned potential's guess (PET-MAD or PET-OMat) where that lies near the starting structure, and from the starting structure too where the guess goes far. A few collinear magnetic orders are tried wherever a moment survives, and the relaxation keeps the starting symmetry unless such an order lowers it. All this is at 0 K, for perfectly ordered crystals, without zero-point energy, spin–orbit coupling, a Hubbard U or long-range dispersion forces. Here r²SCAN relaxes each crystal first and searches its magnetic orders. r²SCANh then relaxes it again on a coarser k-mesh, and its energy is corrected to the usual mesh by the change that r²SCAN shows between the two. That leaves an error of about 2 meV per atom in an insulator, and up to 20 in a metal. Where both functionals give a crystal no moments and a gap of over 0.15 eV, and r²SCAN shows that the coarser mesh displaces its structure, that is corrected in the same way."}, "structure": {"cell": {"a": 10.307, "b": 7.717, "c": 9.118}, "sites": [["Ca", "4a", 0.1142, 0.0031, 0], ["Ca", "4a", 0.1797, 0.4936, 0.048], ["Ga", "4a", 0.0939, 0.6852, 0.6715], ["Ga", "4a", 0.1164, 0.284, 0.6726], ["Ga", "4a", 0.1291, 0.6918, 0.3446], ["Ga", "4a", 0.1518, 0.24, 0.3455], ["O", "4a", 0.0315, 0.4766, 0.6084], ["O", "4a", 0.042, 0.2402, 0.8521], ["O", "4a", 0.0471, 0.1736, 0.1943], ["O", "4a", 0.092, 0.1348, 0.5154], ["O", "4a", 0.1801, 0.6578, 0.8436], ["O", "4a", 0.1967, 0.4706, 0.3197], ["O", "4a", 0.2053, 0.7459, 0.5221], ["O", "4a", 0.204, 0.7941, 0.1791]], "relaxed_in": "r²SCANh", "starting_structure": "a measured one from the Crystallography Open Database", "before_relaxation": {"space_group": "Pna2_1", "cell": {"a": 10.189, "b": 7.725, "c": 9.032}, "sites": [["Ca", "4a", 0.114, 0.0009, 0], ["Ca", "4a", 0.1777, 0.4919, 0.0477], ["Ga", "4a", 0.094, 0.6867, 0.671], ["Ga", "4a", 0.1174, 0.2848, 0.6718], ["Ga", "4a", 0.1286, 0.6914, 0.3439], ["Ga", "4a", 0.1521, 0.2415, 0.3446], ["O", "4a", 0.031, 0.482, 0.6108], ["O", "4a", 0.045, 0.238, 0.8538], ["O", "4a", 0.048, 0.169, 0.1938], ["O", "4a", 0.094, 0.131, 0.5188], ["O", "4a", 0.179, 0.668, 0.8458], ["O", "4a", 0.196, 0.473, 0.3218], ["O", "4a", 0.202, 0.76, 0.5228], ["O", "4a", 0.203, 0.791, 0.1788]]}}, "values": {"volume_Å3_per_atom": 12.95, "density_g_per_cm3": 4.46, "formation_energy_eV_per_atom": -2.477, "band_gap_eV": 4.69, "least_direct_gap_eV": 4.69, "magnetic_order": "none"}, "measured": ["Measured at an unlisted temperature: a = 10.189 Å, b = 7.725 Å and c = 9.032 Å (Zeitschrift für anorganische und allgemeine Chemie, 1973; COD 2002270). The relaxed volume is 2.0% larger. In the measured cell, the relaxed fractional coordinates put every atom within 0.12 Å of its measured place."], "notes_on_the_results": {"notes": ["Relaxed CaGa₂O₄: space group Pna2_1, 56 atoms in the primitive cell, 12.95 Å³ per atom, 4.46 g/cm³", "Neighbours: Ca1 has 7 O (6 at 2.31 to 2.65 and 1 at 3.10 Å) [1 more O at 3.52 Å]. Ca2 has 7 O (6 at 2.25 to 2.62 and 1 at 3.00 Å) [1 more O at 3.12 Å]. Ga1, Ga2 and Ga4 have 4 O at 1.82 to 1.86 Å [GaO₄, with angles of 95 to 128°]. Ga3 has 4 O at 1.84 to 1.87 Å [GaO₄ tetrahedron, angles 98 to 129°]. O1 and O3 have 2 Ga at 1.82 to 1.83 Å (113 to 117° apart) and 1 Ca at 2.26 to 2.31 Å. O2 and O5 have 2 Ga at 1.82 to 1.85 Å (108 to 115° apart) and 2 Ca (1 at 2.25 to 2.39 and 1 at 3.00 to 3.10 Å). O4 and O8 have 2 Ga at 1.85 to 1.87 Å (109 to 115° apart) and 2 Ca at 2.38 to 2.62 Å. O6 has 2 Ga at 1.85 and 1.86 Å (141° apart) and 2 Ca at 2.49 and 2.56 Å. O7 has 2 Ga at 1.84 and 1.85 Å (109° apart) and 2 Ca at 2.26 and 2.65 Å. The shortest Ga–Ga distance is 2.98 Å, Ca–Ga 3.15 Å and Ca–Ca 3.87 Å.", "Formation energy: −2.477 eV per atom, from fcc Ca (space group Fm-3m), α-Ga (space group Cmce) and O₂ molecules.", "Magnetism: no moments.", "r²SCAN had relaxed the crystal to 13.02 Å³ per atom.", "Band gap (r²SCANh): 4.69 eV, direct, at Γ. On this structure r²SCAN's gap is 3.82 eV, and direct."]}, "run_times": {"this_calculation": ["The learned potential PET-MAD, first guess at the structure, which DFT may not use (56 atoms): 25 s on 4 vCPUs (AMD EPYC).", "r²SCAN single point, 4 runs (56 atoms): from 21 s (4 k-points) to 93 s (72 k-points) on 4 vCPUs, summing to 4.7 min.", "r²SCAN relaxation (56 atoms, 3×3×3 k-mesh, 5 steps): 4 s on one H100 GPU.", "r²SCANh relaxation (56 atoms, 4 k-points, 4 steps): 63 s on 16 vCPUs (AMD EPYC).", "r²SCAN single point with band energies (56 atoms, 3×3×3 k-mesh, bands at 47 k-points): 65 s on 16 vCPUs (Intel Xeon).", "r²SCAN single point with band energies (56 atoms, 3×3×3 k-mesh, bands at 8 k-points): 72 s on 4 vCPUs (AMD EPYC 9R45).", "r²SCANh single point (56 atoms, 8 k-points): 33 s on 32 vCPUs (AMD EPYC).", "Together these used 77 vCPU-minutes and 4 s of an H100."]}}